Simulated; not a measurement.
{"series": "Core levels after adsorption of substituted benzenes on bare W(110)", "what_changes": "the substituent", "about": "These values are gathered from the members' own records, and the series may have further members that aren't given here. A pair of members is compared in the methods that have both. The methods disagree on it if two put it in opposite orders, each by more than any stated margin, and it's otherwise too close to tell if one is within that margin. Signs are counted likewise. A percentage is null where the mean size is within the margin. Agreement between methods doesn't show that they're right.", "quantities": [{"quantity": "C 1s binding energy from the Fermi level, in eV", "methods_and_checks": ["Plane-wave PAW DFT in VASP 6.6.1, as the difference of total energies with and without a core hole, corrected on a surface for the hole's periodic images. Each functional takes the same structure, which r²SCAN+rVV10 in our DFT code relaxed, mostly from a learned potential's proposal. Each element's binding energies are tied to one measured line, so the functionals' agreement on their size shows little, and it's their changes between members that test them. The runs have a frozen core, and on our test molecules r²SCAN's 2p shifts of Al, Si, P and S were on average 6 to 7% larger than all-electron PySCF's, by up to 0.6 eV, and some metals' were off by as large a share or more. A small shift whose initial- and final-state parts nearly cancel can be off by a larger one. A member with unlike atoms of an element gives the sort that its note names. Unless the quantity names an element, that atom can be of another element from one member to the next, as the one that binds comes first. Outside metals each face has its own zero, its vacuum level, so a change of binding energy between faces includes that of their potentials, and spectra wouldn't show it as it stands. Members can differ in their site and coverage, and their own records have the known errors."], "members": [{"member": "C6H6", "note": "1s of C in C6H6, bonded to H and 2 C, and to W of the surface; the mean of 3 at 283.83 and 3 at 284.52 in r²SCAN; its sort is unchecked against measurements", "r²SCAN": 284.18, "RPBE": 284.2, "PBEsol": 284.3}, {"member": "aniline", "note": "1s of C in aniline, bonded to H and 2 C, and to 2 W of the surface; its sort is unchecked against measurements", "r²SCAN": 284.59, "RPBE": 284.59, "PBEsol": 284.69}, {"member": "PhSH", "note": "1s of C in PhSH, bonded to H and 2 C, and to 2 W of the surface; the mean of 1 at 284.43 and 2 at 284.72 in r²SCAN; its sort is unchecked against measurements", "r²SCAN": 284.62, "RPBE": 284.64, "PBEsol": 284.75}, {"member": "benzaldehyde", "note": "1s of C in benzaldehyde, bonded to H, O and C, and to 2 W of the surface; its sort is unchecked against measurements", "r²SCAN": 285.83, "RPBE": 285.81, "PBEsol": 285.93}], "agreement": {"margin": 0.1, "all methods": {"on_each_member's_sign": {"agree": 4, "disagree": 0}, "on_each_pair's_order": {"agree": 5, "disagree": 0, "too_close_to_tell": 1}}, "RPBE against r²SCAN": {"on_each_member's_sign": {"agree": 4, "disagree": 0}, "on_each_pair's_order": {"agree": 5, "disagree": 0, "too_close_to_tell": 1}, "mean_difference": 0.005, "mean_absolute_difference_as_percent_of_the_mean_size": 0.0, "mean_absolute_difference_in_changes_between_members_as_percent_of_their_mean_size": 2.8}, "PBEsol against r²SCAN": {"on_each_member's_sign": {"agree": 4, "disagree": 0}, "on_each_pair's_order": {"agree": 5, "disagree": 0, "too_close_to_tell": 1}, "mean_difference": 0.113, "mean_absolute_difference_as_percent_of_the_mean_size": 0.0, "mean_absolute_difference_in_changes_between_members_as_percent_of_their_mean_size": 2.2}}}, {"quantity": "shift of the named atom's line from the free molecule's, in eV", "methods_and_checks": ["Plane-wave PAW DFT in VASP 6.6.1, as the difference of total energies with and without a core hole, corrected on a surface for the hole's periodic images. Each functional takes the same structure, which r²SCAN+rVV10 in our DFT code relaxed, mostly from a learned potential's proposal. Each element's binding energies are tied to one measured line, so the functionals' agreement on their size shows little, and it's their changes between members that test them. The runs have a frozen core, and on our test molecules r²SCAN's 2p shifts of Al, Si, P and S were on average 6 to 7% larger than all-electron PySCF's, by up to 0.6 eV, and some metals' were off by as large a share or more. A small shift whose initial- and final-state parts nearly cancel can be off by a larger one. A member with unlike atoms of an element gives the sort that its note names. Unless the quantity names an element, that atom can be of another element from one member to the next, as the one that binds comes first. Outside metals each face has its own zero, its vacuum level, so a change of binding energy between faces includes that of their potentials, and spectra wouldn't show it as it stands. Members can differ in their site and coverage, and their own records have the known errors."], "members": [{"member": "C6H6", "note": "1s of C in C6H6, bonded to H and 2 C, and to W of the surface; the mean of 3 at -1.57 and 3 at -0.88 in r²SCAN; counted from free C6H6's C bonded to H and 2 C; its sort is unchecked against measurements", "r²SCAN": -1.22, "RPBE": -1.35, "PBEsol": -1.19}, {"member": "aniline", "note": "1s of N in aniline, bonded to 2 H and C, and to W of the surface; counted from free aniline's N bonded to 2 H and C; its sort is unchecked against measurements", "r²SCAN": 0.17, "RPBE": 0.0, "PBEsol": 0.16}, {"member": "PhSH", "note": "2p3/2 of S in PhSH, bonded to H and C, and to 2 W of the surface; counted from free PhSH's S bonded to H and C; its sort is unchecked against measurements", "r²SCAN": -0.28, "RPBE": -0.49, "PBEsol": -0.32}, {"member": "benzaldehyde", "note": "1s of O in benzaldehyde, bonded to C, and to W of the surface; counted from free benzaldehyde's O bonded to C; its sort is unchecked against measurements", "r²SCAN": -1.45, "RPBE": -1.56, "PBEsol": -1.36}], "agreement": {"margin": 0.1, "all methods": {"on_each_member's_sign": {"agree": 3, "disagree": 0, "too_close_to_tell": 1}, "on_each_pair's_order": {"agree": 6, "disagree": 0}}, "RPBE against r²SCAN": {"on_each_member's_sign": {"agree": 3, "disagree": 0, "too_close_to_tell": 1}, "on_each_pair's_order": {"agree": 6, "disagree": 0}, "mean_difference": -0.155, "mean_absolute_difference_as_percent_of_the_mean_size": 19.9, "mean_absolute_difference_in_changes_between_members_as_percent_of_their_mean_size": 5.9}, "PBEsol against r²SCAN": {"on_each_member's_sign": {"agree": 4, "disagree": 0}, "on_each_pair's_order": {"agree": 6, "disagree": 0}, "mean_difference": 0.0175, "mean_absolute_difference_as_percent_of_the_mean_size": 5.4, "mean_absolute_difference_in_changes_between_members_as_percent_of_their_mean_size": 7.4}}}, {"quantity": "shift from the substrate's own line, of a surface atom that the species has changed, in eV", "methods_and_checks": ["Plane-wave PAW DFT in VASP 6.6.1, as the difference of total energies with and without a core hole, corrected on a surface for the hole's periodic images. Each functional takes the same structure, which r²SCAN+rVV10 in our DFT code relaxed, mostly from a learned potential's proposal. Each element's binding energies are tied to one measured line, so the functionals' agreement on their size shows little, and it's their changes between members that test them. The runs have a frozen core, and on our test molecules r²SCAN's 2p shifts of Al, Si, P and S were on average 6 to 7% larger than all-electron PySCF's, by up to 0.6 eV, and some metals' were off by as large a share or more. A small shift whose initial- and final-state parts nearly cancel can be off by a larger one. A member with unlike atoms of an element gives the sort that its note names. Unless the quantity names an element, that atom can be of another element from one member to the next, as the one that binds comes first. Outside metals each face has its own zero, its vacuum level, so a change of binding energy between faces includes that of their potentials, and spectra wouldn't show it as it stands. Members can differ in their site and coverage, and their own records have the known errors."], "members": [{"member": "C6H6", "note": "4f7/2 of surface W bonded to 10 W, and to C of the species; its sort is unchecked against measurements", "r²SCAN": -0.23, "RPBE": -0.22, "PBEsol": -0.21}, {"member": "aniline", "note": "4f7/2 of surface W bonded to 10 W, and to 3 C of the species; its sort is unchecked against measurements", "r²SCAN": -0.19, "RPBE": -0.18, "PBEsol": -0.17}, {"member": "PhSH", "note": "4f7/2 of surface W bonded to 10 W, and to 2 C of the species; its sort is unchecked against measurements", "r²SCAN": -0.18, "RPBE": -0.17, "PBEsol": -0.16}, {"member": "benzaldehyde", "note": "4f7/2 of surface W bonded to 10 W, and to O of the species; its sort is unchecked against measurements", "r²SCAN": 0.31, "RPBE": 0.28, "PBEsol": 0.28}], "agreement": {"margin": 0.1, "all methods": {"on_each_member's_sign": {"agree": 4, "disagree": 0}, "on_each_pair's_order": {"agree": 3, "disagree": 0, "too_close_to_tell": 3}}, "RPBE against r²SCAN": {"on_each_member's_sign": {"agree": 4, "disagree": 0}, "on_each_pair's_order": {"agree": 3, "disagree": 0, "too_close_to_tell": 3}, "mean_difference": 0.0, "mean_absolute_difference_as_percent_of_the_mean_size": 6.6, "mean_absolute_difference_in_changes_between_members_as_percent_of_their_mean_size": 7.4}, "PBEsol against r²SCAN": {"on_each_member's_sign": {"agree": 4, "disagree": 0}, "on_each_pair's_order": {"agree": 3, "disagree": 0, "too_close_to_tell": 3}, "mean_difference": 0.0075, "mean_absolute_difference_as_percent_of_the_mean_size": 9.9, "mean_absolute_difference_in_changes_between_members_as_percent_of_their_mean_size": 9.2}}}]}